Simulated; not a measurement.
{"molecule": "MoCl3(NH2)", "what": "How amidotrichloromolybdenum ionises, takes up an electron and breaks into ions, in the gas", "formula": "H2Cl3MoN", "ligands": {"NH2": "amido"}, "about": "Each species is calculated as one molecule in vacuum, in its lowest form found. Molecules are chosen to fill series, and some have never been made.", "series": ["The ions of MCl3(NH2), in the gas", "The ions of MoCl3X, in the gas", "The ions of MoClₙ(NH2), in the gas", "The ions of MoCl₄₋ₙ(NH2)ₙ, in the gas", "Ions by the loss of Cl from MCl3(NH2), in the gas", "Ions by the loss of Cl from MoCl3X, in the gas", "Ions by the loss of Cl from MoClₙ(NH2), in the gas", "Ions by the loss of NH2 from MCl3(NH2), in the gas", "Ions by the loss of X from MoCl3X, in the gas", "Ions by the loss of NH2 from MoClₙ(NH2), in the gas"], "method": {"program": "PySCF 2.15.1, with density fitting. Our own code converges most of its orbitals, by direct minimisation, moves the atoms, and does some of its sums in a faster order.", "structures": "Relaxed in ωB97X-D3(BJ) and def2-TZVP (def2-SVP on C and H past 12 atoms), with core potentials beyond Kr, and with diffuse s and p functions for an anion. Differences of its forces gave the harmonic vibrations. Hirshfeld's charges and spins rest on spherical, spin-restricted Hartree–Fock atoms in their ground configurations, with fractional fillings.", "search": "A neutral's shapes, conformers and spins were searched with the learned potential OrbMol-v2, and then with DFT. Each ion was relaxed in its likely spins, first in def2-SVP, from the neutral's structure, from forms that the potential proposed and, with up to 8 atoms, from stretched and bent ones. It's the lowest form that any start reached, even if its bonds changed. Other isomers weren't searched for, and may lie lower.", "energies": "Differences of single points on those structures, with all electrons and scalar relativity (X2C), in x2c-TZVPPall with diffuse s, p and d functions (on H, x2c-TZVPall with a diffuse s). Each electronic state is the lowest found in ωB97X-D3(BJ), and the other methods start from it. Open shells are unrestricted, and so is a singlet where that was found to lower it. The main method is ωB97M-V, whose VV10 term is added after convergence, and B2GP-PLYP is a double hybrid. Each species has the spin that is lowest in ωB97M-V, unless all three other functionals put another lower. PBE0, and r²SCAN more so, tend to spread a hole or an extra electron too widely, which makes such ions too stable. An anion counts only if it holds its electron, in ωB97M-V and at its own structure, since the energy of one that doesn't depends on the basis.", "CCSD(T)": "On BHandHLYP's determinant of the same state, in x2c-QZVPPall with diffuse s to f functions (on H, x2c-TZVPPall with diffuse s and p). The empty orbitals are cut to the natural ones with fillings over about 10⁻⁴, and MP2 adds the rest. The valence is correlated, with the outer core of groups 1 to 12 and the filled d shell of groups 13 and 14. It isn't extrapolated to a complete basis.", "shared_terms": "Every method's value includes the same spin–orbit shift, from two-component X2C with Boettger's screening, in a split-valence basis, with 30% exact and 70% non-collinear Slater exchange, whose spin part is scaled where a transition metal's spin would otherwise change. In tests that scaling itself lowered a state by up to 0.14 eV (2% of an ionisation energy), and which states had it isn't recorded. The shift can also miss much of a degenerate level's lowering, which matters most in small radicals of heavy metals. Adiabatic values and thresholds are for 0 K, with the same unscaled zero-point energies. Vertical ones have none. An affinity is positive where the anion lies below the neutral.", "neutrals_whose_search_was_refined_in_PBE0-D3(BJ)_in_dft": ["MoCl3(NH2)", "MoCl3", "NH2"]}, "checks_against_measurements": ["On 24 measured vertical ionisation energies of transition metals' compounds (d⁰ and d¹⁰ halides and oxides, metallocenes and two carbonyls), ωB97M-V is off by a mean of 0.22 eV (2.3%), which passes the limit of 5% that was set beforehand, as do its trends. It had no case like this one, so this counts as unchecked.", "On 23 measured adiabatic ionisation energies of transition metals' compounds (small oxides, carbonyls, Cp compounds and three monofluorides), ωB97M-V is off by a mean of 0.22 eV (2.9%), which passes the limit of 5% that was set beforehand, as do its trends. It had no case like this one, so this counts as unchecked.", "On 36 measured adiabatic electron affinities of transition metals' compounds (mostly oxides and carbonyls, with only two halides), ωB97M-V is off by a mean of 0.20 eV (9.8%), which passes the limit of 12% that was set beforehand, as do its trends. It had no case like this one, so this counts as unchecked.", "On 14 measured vertical detachment energies (two thirds of them of metal halides' closed-shell anions), ωB97M-V is off by a mean of 0.13 eV (2.7%), but that is too few to judge. It gave no value for 1 more. Its mean signed error is -2.0%, and its largest is 0.22 eV. Its differences between related molecules are 17% off, and 5 of the 5 that are clearly not zero have the right sign. The other methods' mean errors are PBE0-D3(BJ) 11.1% on 14, r²SCAN-D4 15.0% on 14, B2GP-PLYP-D3(BJ) 5.4% on 14, CCSD(T) 1.2% on 14.", "On 16 measured thresholds of dissociative ionisation (of halomethanes, three hydrides and three carbonyls), ωB97M-V is off by a mean of 0.25 eV (2.1%), which passes the limit of 3% that was set beforehand, as do its trends. It had no case like this one, so this counts as unchecked.", "Vertical affinities and the other thresholds have no check of their own."], "check_of_the_search": "120 of these molecules, of up to 25 atoms, were drawn at random and calculated again from other starts, with twice the search. Of 63 main-group ones, 59 kept their ionisation energies and adiabatic affinity within 0.05 eV (about 0.5% of an ionisation energy), and in 1 a value changed by over 0.2 eV or only one search found the ion. Of 57 with a transition metal, 54 kept their ionisation energies and adiabatic affinity within 0.05 eV (about 0.5% of an ionisation energy), and in none a value changed by over 0.2 eV or only one search found the ion.", "check_in_a_second_code": "Psi4 1.11 repeated ωB97M-V's single points for 56 small molecules drawn at random, from its own first guess and with no search for the electronic state. Of 99 adiabatic ionisation energies and affinities, 88 agree within 0.02 eV (about 0.2% of an ionisation energy, or 1% of an affinity), and 9 differ by over 0.1 eV. In 8 of those Psi4's total energies are the higher, as they would be if it stopped in a higher state. The median difference is 0.3 meV. ", "doubts": ["Some of these results are doubtful; see the notes after them."], "ionisation": {"vertical_ionisation_energy": {"eV": {"ωB97M-V": 8.47, "PBE0-D3(BJ)": 8.29, "r²SCAN-D4": 8.02, "B2GP-PLYP-D3(BJ)": 8.09, "CCSD(T)": 8.2}, "agreement": "They agree on its sign, and span 0.45 eV (5% of ωB97M-V's).", "of_which_eV": {"spin–orbit": 0.0}}, "adiabatic_ionisation_energy": {"eV": {"ωB97M-V": 8.15, "PBE0-D3(BJ)": 7.97, "r²SCAN-D4": 7.79, "B2GP-PLYP-D3(BJ)": 7.82, "CCSD(T)": 7.97}, "agreement": "They agree on its sign, and span 0.36 eV (4% of ωB97M-V's).", "of_which_eV": {"zero-point": 0.02, "spin–orbit": 0.0}}, "the_ion's_relaxation_from_the_neutral's_structure_in_ωB97M-V_eV": -0.34, "the_orbital_that_is_emptied_in_ωB97M-V": {"percent_on": {"Mo 4d": 59, "Cl 3p": 31, "N 2p": 7}, "rms_radius_Å": 1.7, "without_that_electron_it_is_a": "doublet"}}, "attachment": {"vertical_electron_affinity": {"eV": {"ωB97M-V": 1.63, "PBE0-D3(BJ)": 1.41, "r²SCAN-D4": 1.19, "B2GP-PLYP-D3(BJ)": 1.4, "CCSD(T)": 1.48}, "agreement": "They agree on its sign, and span 0.44 eV (27% of ωB97M-V's).", "of_which_eV": {"spin–orbit": 0.02}}, "adiabatic_electron_affinity": {"eV": {"ωB97M-V": 2.51, "PBE0-D3(BJ)": 2.3, "r²SCAN-D4": 2.18, "B2GP-PLYP-D3(BJ)": 2.29, "CCSD(T)": 2.45}, "agreement": "They agree on its sign, and span 0.33 eV (13% of ωB97M-V's).", "of_which_eV": {"zero-point": 0.02, "spin–orbit": 0.0}}, "anion's_vertical_detachment_energy": {"eV": {"ωB97M-V": 3.44, "PBE0-D3(BJ)": 3.25, "r²SCAN-D4": 3.01, "B2GP-PLYP-D3(BJ)": 3.2, "CCSD(T)": 3.3}, "agreement": "They agree on its sign, and span 0.43 eV (13% of ωB97M-V's).", "of_which_eV": {"spin–orbit": -0.01}}, "the_ion's_relaxation_from_the_neutral's_structure_in_ωB97M-V_eV": -0.88, "the_extra_electron's_orbital_in_the_relaxed_anion_in_ωB97M-V": {"percent_on": {"Mo 4d": 69, "Cl 3p": 28}, "rms_radius_Å": 1.7, "without_that_electron_it_is_a": "triplet"}}, "breaking": {"a_threshold_is": "The least energy that an electron has to bring, for two parts at rest in their lowest forms. An ion can appear later than that, since no barrier or rate of breaking is calculated, and attachment happens only at the molecule's resonances, which aren't calculated either. A negative threshold means that the step gives out energy. To break a bond into neutrals or an ion pair, an electron usually has to excite the molecule first, which can take several eV more than the energy given. Only the breaks that are listed were calculated, and another, such as one within a ligand or the loss of H2 or HX, may need less.", "breaks": [{"parts": [{"species": "MoCl2(NH2)", "name": "amidodichloromolybdenum", "spins": {"MoCl2(NH2)": "quartet", "MoCl2(NH2)⁺": "triplet", "MoCl2(NH2)⁻": "quintet"}, "in_ωB97M-V_eV": {"adiabatic ionisation energy": 8.34, "adiabatic electron affinity": 1.56}}, {"species": "Cl", "name": "chlorine atom", "spins": {"Cl": "doublet", "Cl⁺": "triplet", "Cl⁻": "singlet"}, "in_ωB97M-V_eV": {"adiabatic ionisation energy": 12.99, "adiabatic electron affinity": 3.59}}], "thresholds": [{"bond dissociation energy at 0 K": "MoCl3(NH2) → MoCl2(NH2) + Cl", "eV": {"ωB97M-V": 3.31, "PBE0-D3(BJ)": 3.38, "r²SCAN-D4": 3.58, "B2GP-PLYP-D3(BJ)": 3.44, "CCSD(T)": 3.31}, "agreement": "They agree on its sign, and span 0.27 eV (8% of ωB97M-V's).", "of_which_eV": {"zero-point": -0.04, "spin–orbit": -0.04}}, {"dissociative ionisation": "e⁻ + MoCl3(NH2) → MoCl2(NH2)⁺ + Cl + 2 e⁻", "eV": {"ωB97M-V": 11.65, "PBE0-D3(BJ)": 11.63, "r²SCAN-D4": 11.66, "B2GP-PLYP-D3(BJ)": 11.63, "CCSD(T)": 11.59}, "agreement": "They agree on its sign, and span 0.07 eV (1% of ωB97M-V's).", "of_which_eV": {"zero-point": -0.03, "spin–orbit": -0.04}, "dissociation_energy_of_MoCl3(NH2)⁺_into_these_in_ωB97M-V_eV": 3.5}, {"dissociative ionisation": "e⁻ + MoCl3(NH2) → MoCl2(NH2) + Cl⁺ + 2 e⁻", "eV": {"ωB97M-V": 16.3, "PBE0-D3(BJ)": 16.35, "r²SCAN-D4": 16.61, "B2GP-PLYP-D3(BJ)": 16.32, "CCSD(T)": 16.21}, "agreement": "They agree on its sign, and span 0.40 eV (2% of ωB97M-V's).", "of_which_eV": {"zero-point": -0.04, "spin–orbit": -0.01}, "dissociation_energy_of_MoCl3(NH2)⁺_into_these_in_ωB97M-V_eV": 8.15}, {"dissociative attachment": "e⁻ + MoCl3(NH2) → MoCl2(NH2)⁻ + Cl", "eV": {"ωB97M-V": 1.75, "PBE0-D3(BJ)": 1.92, "r²SCAN-D4": 2.16, "B2GP-PLYP-D3(BJ)": 1.98, "CCSD(T)": 1.79}, "agreement": "They agree on its sign, and span 0.41 eV (23% of ωB97M-V's).", "of_which_eV": {"zero-point": -0.08, "spin–orbit": -0.04}, "dissociation_energy_of_MoCl3(NH2)⁻_into_these_in_ωB97M-V_eV": 4.26}, {"dissociative attachment": "e⁻ + MoCl3(NH2) → MoCl2(NH2) + Cl⁻", "eV": {"ωB97M-V": -0.27, "PBE0-D3(BJ)": -0.14, "r²SCAN-D4": 0.01, "B2GP-PLYP-D3(BJ)": -0.07, "CCSD(T)": -0.21}, "agreement": "They leave its sign open, as one is within 0.05 eV of zero, and span 0.28 eV (104% of ωB97M-V's).", "of_which_eV": {"zero-point": -0.04, "spin–orbit": 0.0}, "dissociation_energy_of_MoCl3(NH2)⁻_into_these_in_ωB97M-V_eV": 2.23}, {"ion pair": "e⁻ + MoCl3(NH2) → MoCl2(NH2)⁺ + Cl⁻ + e⁻", "eV": {"ωB97M-V": 8.06, "PBE0-D3(BJ)": 8.11, "r²SCAN-D4": 8.09, "B2GP-PLYP-D3(BJ)": 8.12, "CCSD(T)": 8.07}, "agreement": "They agree on its sign, and span 0.06 eV (1% of ωB97M-V's).", "of_which_eV": {"zero-point": -0.03, "spin–orbit": 0.0}}]}, {"parts": [{"species": "MoCl3", "name": "molybdenum trichloride", "spins": {"MoCl3": "quartet", "MoCl3⁺": "triplet", "MoCl3⁻": "quintet"}, "in_ωB97M-V_eV": {"adiabatic ionisation energy": 9.11, "adiabatic electron affinity": 2.52}}, {"species": "NH2", "name": "amino radical", "spins": {"NH2": "doublet", "NH2⁺": "triplet", "NH2⁻": "singlet"}, "in_ωB97M-V_eV": {"adiabatic ionisation energy": 11.11, "adiabatic electron affinity": 0.67}}], "thresholds": [{"bond dissociation energy at 0 K": "MoCl3(NH2) → MoCl3 + NH2", "eV": {"ωB97M-V": 3.01, "PBE0-D3(BJ)": 3.03, "r²SCAN-D4": 3.12, "B2GP-PLYP-D3(BJ)": 3.15, "CCSD(T)": 3.07}, "agreement": "They agree on its sign, and span 0.14 eV (5% of ωB97M-V's).", "of_which_eV": {"zero-point": -0.18, "spin–orbit": 0.0}}, {"dissociative ionisation": "e⁻ + MoCl3(NH2) → MoCl3⁺ + NH2 + 2 e⁻", "eV": {"ωB97M-V": 12.12, "PBE0-D3(BJ)": 12.01, "r²SCAN-D4": 11.89, "B2GP-PLYP-D3(BJ)": 12.01, "CCSD(T)": 12.06}, "agreement": "They agree on its sign, and span 0.23 eV (2% of ωB97M-V's).", "of_which_eV": {"zero-point": -0.17, "spin–orbit": -0.01}, "dissociation_energy_of_MoCl3(NH2)⁺_into_these_in_ωB97M-V_eV": 3.97}, {"dissociative ionisation": "e⁻ + MoCl3(NH2) → MoCl3 + NH2⁺ + 2 e⁻", "eV": {"ωB97M-V": 14.12, "PBE0-D3(BJ)": 14.13, "r²SCAN-D4": 14.2, "B2GP-PLYP-D3(BJ)": 14.23, "CCSD(T)": 14.2}, "agreement": "They agree on its sign, and span 0.11 eV (1% of ωB97M-V's).", "of_which_eV": {"zero-point": -0.24, "spin–orbit": 0.0}, "dissociation_energy_of_MoCl3(NH2)⁺_into_these_in_ωB97M-V_eV": 5.97}, {"dissociative attachment": "e⁻ + MoCl3(NH2) → MoCl3⁻ + NH2", "eV": {"ωB97M-V": 0.49, "PBE0-D3(BJ)": 0.64, "r²SCAN-D4": 0.81, "B2GP-PLYP-D3(BJ)": 0.75, "CCSD(T)": 0.59}, "agreement": "They agree on its sign, and span 0.32 eV (65% of ωB97M-V's).", "of_which_eV": {"zero-point": -0.2, "spin–orbit": 0.0}, "dissociation_energy_of_MoCl3(NH2)⁻_into_these_in_ωB97M-V_eV": 3.0}, {"dissociative attachment": "e⁻ + MoCl3(NH2) → MoCl3 + NH2⁻", "eV": {"ωB97M-V": 2.34, "PBE0-D3(BJ)": 2.49, "r²SCAN-D4": 2.59, "B2GP-PLYP-D3(BJ)": 2.5, "CCSD(T)": 2.35}, "agreement": "They agree on its sign, and span 0.25 eV (11% of ωB97M-V's).", "of_which_eV": {"zero-point": -0.19, "spin–orbit": 0.0}, "dissociation_energy_of_MoCl3(NH2)⁻_into_these_in_ωB97M-V_eV": 4.85}, {"ion pair": "e⁻ + MoCl3(NH2) → MoCl3⁺ + NH2⁻ + e⁻", "eV": {"ωB97M-V": 11.45, "PBE0-D3(BJ)": 11.47, "r²SCAN-D4": 11.36, "B2GP-PLYP-D3(BJ)": 11.36, "CCSD(T)": 11.33}, "agreement": "They agree on its sign, and span 0.14 eV (1% of ωB97M-V's).", "of_which_eV": {"zero-point": -0.18, "spin–orbit": -0.01}}]}], "notes": ["In ωB97M-V the lowest dissociative ionisation here is e⁻ + MoCl3(NH2) → MoCl2(NH2)⁺ + Cl + 2 e⁻, at 11.65 eV. It's the lowest in the other methods too.", "In ωB97M-V the lowest dissociative attachment here is e⁻ + MoCl3(NH2) → MoCl2(NH2) + Cl⁻, at -0.27 eV. It's the lowest in the other methods too."]}, "structures": [{"species": "MoCl3(NH2)", "spin": "triplet", "⟨S²⟩_in_ωB97M-V": 2.01, "spins_relaxed": ["singlet", "triplet"], "electronic_energies_of_other_low_spins_over_this_one_eV": {"singlet": {"ωB97M-V": 0.26, "PBE0-D3(BJ)": 0.29, "r²SCAN-D4": 0.33, "B2GP-PLYP-D3(BJ)": 0.29, "note": "This is a mixture of spins (⟨S²⟩ is 0.89 in ωB97M-V), so the pure singlet's gap may differ much. It's probably about twice as large."}}, "in_ωB97X-D3(BJ)": {"parts": [{"part": "Mo", "count": 1, "Hirshfeld_charge_e": 0.65, "Hirshfeld_spin": 1.58}, {"part": "Cl", "count": 2, "distances_Å": {"Mo–Cl": 2.25}, "Hirshfeld_charge_e": -0.2, "Hirshfeld_spin": 0.09}, {"part": "Cl", "count": 1, "distances_Å": {"Mo–Cl": 2.252}, "Hirshfeld_charge_e": -0.2, "Hirshfeld_spin": 0.17}, {"part": "NH2", "count": 1, "distances_Å": {"Mo–N": 1.886}, "Hirshfeld_charge_e": -0.04, "Hirshfeld_spin": 0.07}], "angles_degrees": {"Cl–Mo–Cl": [106, 117], "Cl–Mo–N": [97, 114]}, "zero_point_energy_eV": 0.797, "harmonic_wavenumbers_cm⁻¹": "81 91 116 136 146 340 402 425 443 483 686 747 1556 3551 3658", "atoms_Å": "Mo 0.000 0.000 0.000; Cl -0.381 -1.950 -1.057; Cl -2.027 0.942 0.277; Cl 1.242 1.537 -1.077; N 0.420 -0.186 1.829; H -0.218 0.117 2.553; H 1.273 -0.586 2.200"}}, {"species": "MoCl3(NH2)⁺", "spin": "doublet", "⟨S²⟩_in_ωB97M-V": 0.76, "spins_relaxed": ["doublet", "quartet"], "starts_relaxed": {"by the learned potential": 28, "by DFT": 9}, "in_ωB97X-D3(BJ)": {"parts": [{"part": "Mo", "count": 1, "Hirshfeld_charge_e": 0.82, "Hirshfeld_spin": 0.79}, {"part": "Cl", "count": 2, "distances_Å": {"Mo–Cl": 2.174}, "Hirshfeld_charge_e": 0.01, "Hirshfeld_spin": 0.05}, {"part": "Cl", "count": 1, "distances_Å": {"Mo–Cl": 2.167}, "Hirshfeld_charge_e": 0.02, "Hirshfeld_spin": 0.1}, {"part": "NH2", "count": 1, "distances_Å": {"Mo–N": 1.84}, "Hirshfeld_charge_e": 0.15, "Hirshfeld_spin": 0.01}], "angles_degrees": {"Cl–Mo–Cl": [111, 116], "Cl–Mo–N": [106]}, "zero_point_energy_eV": 0.813, "harmonic_wavenumbers_cm⁻¹": "49 108 116 143 166 201 461 503 514 700 719 818 1561 3477 3580", "atoms_Å": "Mo 0.000 0.000 0.000; Cl -0.107 -1.899 -1.052; Cl -1.942 0.959 0.065; Cl 1.540 1.373 -0.689; N 0.417 -0.402 1.747; H -0.158 -0.130 2.542; H 1.253 -0.914 2.026"}}, {"species": "MoCl3(NH2)⁻", "spin": "quartet", "⟨S²⟩_in_ωB97M-V": 3.77, "spins_relaxed": ["doublet", "quartet"], "electronic_energies_of_other_low_spins_over_this_one_eV": {"doublet": {"ωB97M-V": 0.55, "PBE0-D3(BJ)": 0.59, "r²SCAN-D4": 0.61, "B2GP-PLYP-D3(BJ)": 0.59, "note": "This is a mixture of spins (⟨S²⟩ is 1.26 in ωB97M-V), so the pure doublet's gap may differ much."}}, "starts_relaxed": {"by the learned potential": 48, "by DFT": 17}, "in_ωB97X-D3(BJ)": {"parts": [{"part": "Mo", "count": 1, "Hirshfeld_charge_e": 0.43, "Hirshfeld_spin": 2.57}, {"part": "Cl", "count": 2, "distances_Å": {"Mo–Cl": 2.404}, "Hirshfeld_charge_e": -0.43, "Hirshfeld_spin": 0.13}, {"part": "Cl", "count": 1, "distances_Å": {"Mo–Cl": 2.346}, "Hirshfeld_charge_e": -0.38, "Hirshfeld_spin": 0.1}, {"part": "NH2", "count": 1, "distances_Å": {"Mo–N": 1.933}, "Hirshfeld_charge_e": -0.2, "Hirshfeld_spin": 0.07}], "angles_degrees": {"Cl–Mo–Cl": [97, 157], "Cl–Mo–N": [93, 131]}, "zero_point_energy_eV": 0.782, "harmonic_wavenumbers_cm⁻¹": "69 110 118 122 124 293 324 353 479 503 675 688 1536 3555 3662", "atoms_Å": "Mo 0.000 0.000 0.000; Cl -0.919 -2.221 0.040; Cl -1.999 1.112 -0.521; Cl 1.482 1.778 -0.651; N 0.902 -0.246 1.692; H 0.598 -0.936 2.365; H 1.456 0.486 2.115"}}], "notes_on_the_results": {"doubts": ["In the reference determinant of CCSD(T), MoCl3(NH2)⁻ at the neutral's structure is a mixture of spins (⟨S²⟩ is 1.08, against 0.75 for a pure doublet), which makes CCSD(T) less sure."]}, "run_times": ["ωB97X-D3(BJ) relaxations of a neutral species, with its vibrations, and its single points in four functionals and with spin–orbit coupling, and its ions at that structure, its Hartree–Fock orbitals and its dipole in small fields, in PySCF (7 atoms): 1,408 s on 8 vCPUs (AMD EPYC).", "CCSD(T) in a quadruple-zeta basis, in PySCF, 18 runs (4 to 7 atoms): 510 to 4,499 s each on 16 vCPUs (AMD EPYC, Intel Xeon).", "search over the ions' shapes, conformers and spins, with the learned potential OrbMol-v2, 4 runs (3 to 7 atoms): 16 to 43 s each on 4 vCPUs (AMD EPYC, Intel Xeon).", "ωB97X-D3(BJ) relaxations of a cation, with its vibrations, and its single points in four functionals and with spin–orbit coupling, in PySCF (7 atoms): 821 s on 8 vCPUs (AMD EPYC).", "ωB97X-D3(BJ) relaxations of an anion, with its vibrations, and its single points in four functionals and with spin–orbit coupling, in PySCF (7 atoms): 2,278 s on 8 vCPUs (AMD EPYC).", "search over shapes, conformers and spins, with the learned potential OrbMol-v2 (6 atoms): 14 s on 4 vCPUs (AMD EPYC).", "ωB97X-D3(BJ) relaxations of a neutral species, with its vibrations, and its single points in four functionals and with spin–orbit coupling, and its ions at that structure, its Hartree–Fock orbitals and its dipole in small fields, in PySCF, 4 runs (1 to 6 atoms): 20 to 1,079 s each on 4 vCPUs (AMD EPYC, Intel Xeon).", "ωB97X-D3(BJ) relaxations of a cation, with its vibrations, and its single points in four functionals and with spin–orbit coupling, in PySCF, 4 runs (1 to 6 atoms): 14 to 1,351 s each on 4 vCPUs (AMD EPYC).", "ωB97X-D3(BJ) relaxations of an anion, with its vibrations, and its single points in four functionals and with spin–orbit coupling, in PySCF, 4 runs (1 to 6 atoms): 13 to 1,262 s each on 4 vCPUs (AMD EPYC).", "CCSD(T) in a quadruple-zeta basis, in PySCF, 6 runs (1 to 3 atoms): 6 to 10 s each on 4 vCPUs (AMD EPYC)."]}